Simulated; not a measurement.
{"formula": "Mg2ScMoO6", "space_group": "P1", "property": "effective masses", "method": {"name": "r²SCAN+U without spin–orbit coupling or phonons, as the bare bands' conductivity masses, averaged over each edge's carriers at 300 K", "program": "The DFT code and BoltzTraP2 26.3.1"}, "notes": ["A carrier's mass is the harmonic mean over directions.", "The distance to the next band is the least at one k-point, among the states within 0.1 eV of the edge.", "The moments are held in their order, which a real crystal may have lost at 300 K. Another order, even of nearly the same energy, can halve or double a heavy mass.", "Values are capped at 50 mₑ. A heavier mass is only rough, and the interpolation's noise can make it far too light.", "These masses can depend strongly on the U, and with the same U two codes differed by a quarter in one of our tests. Real carriers in such a crystal may hop as small polarons, which are left out.", "The remaining notes are on the crystal's structure and ground state.", "The gap in r²SCAN+U may be too narrow, but a U on Mo or W can also open a gap in a crystal that is really a metal.", "r²SCAN+U can choose the wrong magnetic order, or give one to a crystal that really has none.", "A U can give moments to a compound with one d electron that really has none, as it does the metal SrVO₃, and VO₂, whose ions really pair."], "caution": "Some of these results are doubtful; see the notes after them.", "values": {"electron_mass_mₑ": 5.5, "electron_masses_by_direction_mₑ": {"along c": 2.2, "at 2° from [1−10]": 14, "at 6° from [11−1]": 41}, "electron_density_of_states_mass_mₑ": 7.4, "effective_density_of_conduction_states_at_300_K_per_cm3": 5e+20, "distance_to_the_next_conduction_band_of_its_spin_eV": 0.08, "hole_mass_mₑ": 8.7, "hole_masses_by_direction_mₑ": {"at 16° from [10−1]": 4.9, "at 21° from b": 8.0, "at 15° from [1−11]": "over 50"}, "hole_density_of_states_mass_mₑ": 9.9, "effective_density_of_valence_states_at_300_K_per_cm3": 7.9e+20, "distance_to_the_next_valence_band_of_its_spin_eV": 1.65}, "structure": {"cell": {"a": 5.16, "b": 5.182, "c": 5.53, "alpha": 62.11, "beta": 62.74, "gamma": 60.69}, "sites": [["Mg", "1a", 0, 0, 0], ["Mg", "1a", 0.4944, 0.5126, 0.5021], ["Sc", "1a", 0.7894, 0.7923, 0.6393], ["Mo", "1a", 0.2901, 0.306, 0.1204], ["O", "1a", 0.0919, 0.3983, 0.8323], ["O", "1a", 0.1786, 0.9259, 0.3203], ["O", "1a", 0.3876, 0.6948, 0.8248], ["O", "1a", 0.5521, 0.2087, 0.3146], ["O", "1a", 0.6764, 0.0984, 0.8289], ["O", "1a", 0.9053, 0.584, 0.3127]], "relaxed_in": "r²SCAN+U (U = 2.7 eV on Mo)", "starting_structure": "a calculated one from the Alexandria database"}, "ground_state": {"method": "r²SCAN+U", "program": "dft", "energy_above_hull_meV_per_atom": 50, "magnetic_order": "antiferromagnetic"}, "notes_on_the_results": {"notes": ["Holes: 4.88 mₑ at 16° from [10−1], 8.03 at 21° from b and 59 at 15° from [1−11], with a harmonic mean of 8.66. Their density-of-states mass, with all bands and valleys, is 9.94 mₑ. At the edge's own wavevector, the next band of its spin lies 1.87 eV lower. Among the states within 0.1 eV of the edge, that vertical distance falls to about 1.65 eV.", "The magnetic cell is twice as large as the crystal's primitive cell. That folds the bands, so the next band can be the same one, brought from another wavevector."], "on_the_method": {"known_error": "We have no test on magnets or on bands as narrow as its electrons' and holes', whose masses depend strongly on the functional and the U, and whose real carriers often hop as small polarons."}}, "run_times": {"this_property": ["r²SCAN+U single point with band energies, 4 runs (20 atoms, 196 k-points, spin-polarised): from 55 s (bands at 132 k-points) to 1.8 min (bands at 320 k-points) on 16 vCPUs (AMD EPYC), summing to 5.5 min.", "BoltzTraP2, band interpolation and Boltzmann transport (20 atoms, 6 bands, 404 irreducible k-points): 4 s on 4 vCPUs (Intel Xeon).", "Together these used 88 vCPU-minutes."]}}